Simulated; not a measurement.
{"material": "amorphous Al₀.₇La₀.₃O₁.₅ on 4H-SiC", "family": "amorphous insulators on GaN and silicon carbide", "design": {"channel": "4H-SiC", "host": "Al", "guest": "La", "share": 0.3, "nitrogen": 0}, "what": "one cell of amorphous Al₀.₇La₀.₃O₁.₅", "formula": "Al31La13O66", "method": "Quenched from the melt with the learned potential PET-MAD, which also gave the vibrations, and relaxed with its cell in r²SCAN (our DFT code). The gap with vibrations is from one snapshot, so its difference from the gap at rest is noisy. A gap is at Γ. It passes over one filled level for every 20 anions, and up to as many empty ones that are spread over fewer than ten atoms. Our DFT code is version 0.2.0, and VASP is version 6.6.1, in our patched build r10. PET-MAD gives forces in two ways, as the gradient of its energy and by a quicker direct prediction, which needn't agree with it. This cell was quenched with the gradient, and the glasses in the method's own check against measurements with the direct forces. The optical permittivity is from r²SCAN in VASP.", "check_against_measurements": {"summary": "Barriers for holes were compared with 18 photoemission values from three groups, mostly of simple oxides on GaN. A change of insulator within one group's values was 0.63 eV off, against 1.03 eV for predicting no change, but among the metal oxides alone it was hardly better than predicting no change. Barriers for electrons failed the same check (1.6 eV off, no better than no change), and oxynitrides, the interface's own dipole and the other properties are unchecked.", "properties": {"barrier for holes": {"bar": "missed, with an error in a change of 0.63 eV, where 0.5 was allowed and predicting no change gives 1.03", "least_change_taken_as_resolved": "0.65 eV"}}, "failed": {"barrier for electrons": "an error in a change of 1.63 eV, against a bar of 0.50 and 1.60 for predicting no change"}}, "known_limit": "Against 12 measured cases on GaN and SiC, ten of this method's conduction edges were within about 0.8 eV, as often high as low. MgO's was about 3 eV too low, and that of an oxide of Al and Ti 1.5 eV too high. So a change in the barrier for electrons between insulators was no better than predicting none.", "caveats": ["By our own rule, a cell is partly crystallised if its cations' strongest Bragg peak is over half a perfect crystal's. Glassy ones have 0.15 to 0.4 of it, and some lie between.", "The hybrid's gaps of these glasses can miss those of real films by about 2 eV either way. Silica's is 9.9 eV against a measured 8.9 (Afanas'ev and Stesmans, 2000), and MgO's barriers on GaN are 2.3 eV for holes and 0.1 for electrons, against a measured 1.2 and 2.8 (Supardan and colleagues, 2019)."], "quench_ps": 13.8, "partly_crystallised": false, "density_g_cm3": 4.093, "optical_permittivity_zz": 3.085, "gap_ev": {"r2scan": 4.351, "hse06": 5.417, "dielectric_dependent_pbe0": 6.85, "dielectric_dependent_pbe0_with_vibrations": 6.642}, "cations": {"Al": {"anions_around": 4.323, "median_bond_angstrom": 1.78}, "La": {"anions_around": 6.769, "median_bond_angstrom": 2.501}}, "largest_force_left_ev_angstrom": 0.038, "structure_from_learned_potential": {"lattice_angstrom": [[11.45, 0.0, 0.0], [0.0, 11.45, 0.0], [0.0, 0.0, 11.45]], "sites_fractional": [["O", 0.7539, 0.7106, 0.4919], ["O", 0.6053, 0.3753, 0.6535], ["O", 0.437, 0.4615, 0.8412], ["La", 0.9658, 0.3209, 0.6216], ["O", 0.2284, 0.5842, 0.8806], ["Al", 0.828, 0.1047, 0.5197], ["O", 0.9971, 0.7321, 0.4887], ["O", 0.6551, 0.5506, 0.1368], ["O", 0.3085, 0.1566, 0.5164], ["La", 0.8467, 0.6189, 0.1177], ["O", 0.6341, 0.8625, 0.88], ["Al", 0.8083, 0.3163, 0.9347], ["O", 0.4326, 0.637, 0.2602], ["O", 0.0663, 0.788, 0.8511], ["Al", 0.3573, 0.382, 0.2367], ["O", 0.5546, 0.6093, 0.6799], ["Al", 0.6672, 0.3982, 0.1749], ["Al", 0.9712, 0.8808, 0.7622], ["Al", 0.9239, 0.8734, 0.167], ["Al", 0.4203, 0.2457, 0.5771], ["Al", 0.4426, 0.5918, 0.4033], ["O", 0.8594, 0.4603, 0.974], ["O", 0.536, 0.2665, 0.4748], ["Al", 0.7086, 0.2874, 0.7181], ["O", 0.9346, 0.2277, 0.9576], ["O", 0.3196, 0.6151, 0.5274], ["O", 0.4339, 0.1851, 0.7176], ["O", 0.0427, 0.5852, 0.1003], ["O", 0.9792, 0.1388, 0.4978], ["O", 0.3898, 0.0043, 0.8527], ["O", 0.3631, 0.4459, 0.381], ["Al", 0.7632, 0.9216, 0.9474], ["O", 0.5382, 0.1081, 0.2772], ["O", 0.8201, 0.3807, 0.7776], ["O", 0.0513, 0.2163, 0.2001], ["O", 0.9623, 0.5202, 0.5605], ["Al", 0.0657, 0.166, 0.8956], ["Al", 0.6318, 0.1703, 0.9935], ["Al", 0.5022, 0.5615, 0.1467], ["O", 0.6768, 0.2324, 0.8593], ["La", 0.0575, 0.3848, 0.0821], ["O", 0.8235, 0.8323, 0.0592], ["O", 0.8435, 0.3841, 0.1972], ["O", 0.3266, 0.2301, 0.2352], ["O", 0.5455, 0.0372, 0.5075], ["Al", 0.0324, 0.4923, 0.425], ["O", 0.729, 0.6293, 0.8442], ["Al", 0.9751, 0.6493, 0.6359], ["La", 0.4435, 0.8775, 0.994], ["O", 0.6411, 0.8028, 0.6563], ["O", 0.8669, 0.9538, 0.841], ["O", 0.1813, 0.2343, 0.9791], ["O", 0.7028, 0.2878, 0.065], ["Al", 0.1556, 0.6878, 0.4935], ["Al", 0.7801, 0.8253, 0.5962], ["O", 0.3774, 0.8992, 0.6257], ["La", 0.2337, 0.0353, 0.7119], ["Al", 0.8402, 0.5293, 0.8366], ["Al", 0.1169, 0.6475, 0.8063], ["O", 0.9796, 0.3529, 0.3863], ["O", 0.1808, 0.0322, 0.3473], ["O", 0.1031, 0.2013, 0.7516], ["Al", 0.8313, 0.4043, 0.3562], ["La", 0.376, 0.9888, 0.3973], ["O", 0.4088, 0.6146, 0.0427], ["La", 0.5438, 0.9942, 0.7082], ["O", 0.7532, 0.1414, 0.391], ["O", 0.1401, 0.5902, 0.3759], ["O", 0.2396, 0.4467, 0.1635], ["Al", 0.124, 0.8662, 0.9678], ["Al", 0.4954, 0.47, 0.6991], ["O", 0.26, 0.8123, 0.0052], ["O", 0.5729, 0.5364, 0.4687], ["Al", 0.2865, 0.4628, 0.5144], ["O", 0.8901, 0.7742, 0.2766], ["O", 0.8916, 0.5511, 0.344], ["O", 0.9463, 0.0043, 0.2398], ["Al", 0.8758, 0.6899, 0.399], ["Al", 0.3802, 0.5986, 0.895], ["La", 0.2194, 0.6519, 0.1552], ["Al", 0.6018, 0.142, 0.4095], ["Al", 0.4339, 0.1366, 0.1735], ["Al", 0.6111, 0.7189, 0.7975], ["O", 0.7861, 0.3787, 0.5077], ["O", 0.8902, 0.7695, 0.6857], ["O", 0.1111, 0.016, 0.9226], ["La", 0.3618, 0.2687, 0.8884], ["Al", 0.3608, 0.7687, 0.5512], ["O", 0.4881, 0.7401, 0.4698], ["O", 0.4605, 0.721, 0.8468], ["Al", 0.6079, 0.6732, 0.5479], ["O", 0.3793, 0.396, 0.6165], ["O", 0.827, 0.9523, 0.5331], ["O", 0.1326, 0.6697, 0.6512], ["O", 0.709, 0.046, 0.0279], ["Al", 0.6339, 0.3909, 0.4824], ["La", 0.8433, 0.1669, 0.2], ["O", 0.0667, 0.9411, 0.6572], ["O", 0.6742, 0.377, 0.3263], ["O", 0.0648, 0.8572, 0.1084], ["La", 0.0296, 0.9398, 0.4472], ["O", 0.2373, 0.8146, 0.4626], ["O", 0.4942, 0.4057, 0.1675], ["La", 0.1477, 0.2318, 0.3858], ["La", 0.1598, 0.0579, 0.1427], ["O", 0.3604, 0.0013, 0.1667], ["O", 0.4834, 0.1741, 0.0306], ["O", 0.978, 0.5765, 0.7841], ["O", 0.7781, 0.1767, 0.6433], ["O", 0.1504, 0.4008, 0.5159]]}, "structure_after_r2scan": {"lattice_angstrom": [[11.149, 0.129, 0.125], [0.129, 11.606, 0.202], [0.125, 0.202, 11.603]], "sites_fractional": [["O", 0.7532, 0.7139, 0.4909], ["O", 0.6103, 0.3885, 0.6528], ["O", 0.4394, 0.4596, 0.8408], ["La", 0.9794, 0.3247, 0.6227], ["O", 0.2317, 0.5884, 0.867], ["Al", 0.8228, 0.1133, 0.5305], ["O", 0.9915, 0.7359, 0.476], ["O", 0.6565, 0.5429, 0.1285], ["O", 0.305, 0.1598, 0.5276], ["La", 0.839, 0.628, 0.0934], ["O", 0.6383, 0.8631, 0.869], ["Al", 0.8063, 0.3142, 0.9369], ["O", 0.437, 0.6381, 0.2546], ["O", 0.0673, 0.7897, 0.8516], ["Al", 0.3602, 0.3784, 0.2503], ["O", 0.5335, 0.621, 0.678], ["Al", 0.6706, 0.3929, 0.1801], ["Al", 0.9715, 0.881, 0.7585], ["Al", 0.9172, 0.866, 0.1657], ["Al", 0.4179, 0.249, 0.5798], ["Al", 0.4473, 0.5975, 0.3988], ["O", 0.8561, 0.4551, 0.9685], ["O", 0.5381, 0.2722, 0.4795], ["Al", 0.7058, 0.2896, 0.7202], ["O", 0.9325, 0.2219, 0.9645], ["O", 0.3178, 0.6171, 0.5208], ["O", 0.4414, 0.1868, 0.7169], ["O", 0.0362, 0.5762, 0.0958], ["O", 0.9785, 0.1453, 0.5162], ["O", 0.3994, 0.9999, 0.8433], ["O", 0.3723, 0.4506, 0.3846], ["Al", 0.761, 0.928, 0.9379], ["O", 0.5715, 0.1345, 0.2587], ["O", 0.8276, 0.375, 0.773], ["O", 0.0458, 0.1972, 0.2091], ["O", 0.9635, 0.5246, 0.5569], ["Al", 0.07, 0.1645, 0.9063], ["Al", 0.6238, 0.1773, 0.9937], ["Al", 0.4998, 0.5534, 0.1455], ["O", 0.6729, 0.2474, 0.8649], ["La", 0.0479, 0.3731, 0.0999], ["O", 0.8228, 0.8394, 0.0497], ["O", 0.8435, 0.3674, 0.2007], ["O", 0.338, 0.227, 0.2567], ["O", 0.546, 0.043, 0.4925], ["Al", 0.0346, 0.4943, 0.4203], ["O", 0.7293, 0.6244, 0.8337], ["Al", 0.9724, 0.6507, 0.6296], ["La", 0.4516, 0.8848, 0.9906], ["O", 0.6381, 0.8021, 0.653], ["O", 0.8672, 0.961, 0.832], ["O", 0.1814, 0.2284, 0.9931], ["O", 0.7005, 0.2835, 0.069], ["Al", 0.1552, 0.6901, 0.4853], ["Al", 0.7797, 0.826, 0.5894], ["O", 0.3799, 0.8968, 0.6195], ["La", 0.241, 0.0391, 0.7104], ["Al", 0.8413, 0.5209, 0.8295], ["Al", 0.1162, 0.6525, 0.7979], ["O", 0.9911, 0.357, 0.3794], ["O", 0.1826, 0.0315, 0.3529], ["O", 0.1192, 0.2087, 0.7666], ["Al", 0.8358, 0.398, 0.3559], ["La", 0.3816, 0.9807, 0.3989], ["O", 0.3876, 0.5803, 0.0488], ["La", 0.5583, 0.0016, 0.6978], ["O", 0.7611, 0.1513, 0.3963], ["O", 0.1408, 0.5967, 0.3708], ["O", 0.2251, 0.4311, 0.1923], ["Al", 0.125, 0.863, 0.9686], ["Al", 0.4915, 0.4763, 0.6977], ["O", 0.2662, 0.8145, 0.011], ["O", 0.5763, 0.5429, 0.4739], ["Al", 0.29, 0.4662, 0.5141], ["O", 0.8663, 0.7581, 0.2593], ["O", 0.8902, 0.5454, 0.3448], ["O", 0.9405, 0.9885, 0.2427], ["Al", 0.8706, 0.6849, 0.3896], ["Al", 0.3823, 0.5924, 0.9002], ["La", 0.2104, 0.6418, 0.1581], ["Al", 0.6041, 0.1553, 0.4029], ["Al", 0.4427, 0.1426, 0.1769], ["Al", 0.6106, 0.7205, 0.7956], ["O", 0.7942, 0.3651, 0.5094], ["O", 0.8933, 0.7749, 0.6801], ["O", 0.1124, 0.0141, 0.9313], ["La", 0.3521, 0.2744, 0.8801], ["Al", 0.3588, 0.7675, 0.5525], ["O", 0.4864, 0.7453, 0.4615], ["O", 0.4719, 0.7127, 0.8731], ["Al", 0.6038, 0.6779, 0.5475], ["O", 0.3769, 0.3979, 0.6215], ["O", 0.8197, 0.9601, 0.538], ["O", 0.1307, 0.6776, 0.6431], ["O", 0.6917, 0.0438, 0.014], ["Al", 0.6372, 0.3957, 0.4873], ["La", 0.8311, 0.1527, 0.2017], ["O", 0.073, 0.9438, 0.6588], ["O", 0.6743, 0.3895, 0.3329], ["O", 0.0634, 0.8454, 0.1094], ["La", 0.0305, 0.9453, 0.4595], ["O", 0.236, 0.8175, 0.4611], ["O", 0.4974, 0.401, 0.177], ["La", 0.1539, 0.2306, 0.3841], ["La", 0.1597, 0.0446, 0.15], ["O", 0.3756, 0.0055, 0.1793], ["O", 0.4708, 0.1831, 0.029], ["O", 0.9788, 0.5776, 0.7776], ["O", 0.7437, 0.1638, 0.6508], ["O", 0.1533, 0.4033, 0.5132]]}, "run_times": ["r²SCAN and HSE06 on the channel's crystal in our DFT code (8 atoms): 8 s on 16 vCPUs (Intel Xeon).", "melt and quench of the insulator on the channel with PET-MAD, 10 runs (280 atoms): 1,206 to 1,524 s each on 16 vCPUs (AMD EPYC, Intel Xeon).", "r²SCAN relaxation of the stack in our DFT code, 10 runs (376 atoms): 154 to 512 s each on 16 vCPUs (AMD EPYC, Intel Xeon).", "melt, quench and vibrations of the glass with PET-MAD, on its energy's gradient, 6 runs (110 atoms): 4,251 to 4,314 s each on 4 vCPUs (AMD EPYC).", "r²SCAN relaxation of the glass in our DFT code, 6 runs (110 atoms): 75 to 379 s each on 16 vCPUs (AMD EPYC, Intel Xeon).", "levels of the glass in our DFT code, once with HSE06 and twice with dielectric-dependent PBE0, 6 runs (110 atoms): 180 to 323 s each on 16 vCPUs (AMD EPYC)."]}